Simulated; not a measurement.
{"formula": "Cu2InRuO6", "space_group": "C2/c", "property": "magnetic ordering temperature, exchange couplings and magnons", "method": {"name": "r²SCAN linear response, with a classical Monte Carlo", "program": "The DFT code and UppASD 6.0.2", "known_error": "On insulators it came within a fifth of the measured ordering temperature for 10 of 16 in our first test, but within a quarter for only 3 of 11 in a second, where it gave 0.5 to 5 times the measured one."}, "notes": ["These values belong to the calculated collinear order, which may well not be the real one, and another order would have others.", "The spins are turned slightly, with all the electrons free to relax, and the energy is mapped on E = −Σ J e·e over pairs of unit vectors, so a positive J favours parallel spins.", "The response is on a k-mesh of 216 points, with 412 empty bands and a smearing of 0.1 eV.", "The response leaves out the U with which the crystal was relaxed.", "The Curie–Weiss temperature is much rougher than an ordering temperature, and can have the wrong sign where couplings compete.", "The remaining notes are on the crystal's structure and ground state.", "r²SCAN+U can choose the wrong magnetic order, or give one to a crystal that really has none.", "Where Cu is beyond divalent, the gap and the moments can be false: r²SCAN with a U gave both to LaCuO₃, whose films are paramagnetic metals (Wang et al., arXiv:2504.07369, 2025)."], "caution": "Some of these results are doubtful; see the notes after them.", "structure": {"cell": {"a": 9.834, "b": 8.85, "c": 5.488, "beta": 95.74}, "sites": [["Cu", "8f", 0.1949, 0.0942, 0.2706], ["In", "4e", 0, 0.4072, 0.25], ["Ru", "4e", 0, 0.7836, 0.25], ["O", "8f", 0.1063, 0.2393, 0.0645], ["O", "8f", 0.1089, 0.3988, 0.6162], ["O", "8f", 0.1233, 0.0855, 0.6279]], "relaxed_in": "r²SCAN+U (U = 3 eV on Cu)", "starting_structure": "a calculated one from the Alexandria database"}, "values": {"neel_temperature_K": null}, "ground_state": {"method": "r²SCAN+U", "program": "dft", "energy_above_hull_meV_per_atom": 115, "magnetic_order": "antiferromagnetic"}, "notes_on_the_results": {"notes": ["Since this calculation closes the gap, none of the figures below is given as a value.", "In this calculation it is a metal, although the ground state has a gap, so what follows are a metal's couplings and may be far from the insulator's. Its spins are Cu 0.56 and Ru 2.06 μB, with what they induce around them.", "The chief couplings in meV, each with the first atom's number of such neighbours and how their spins lie: Cu–Cu +1.5 (2 at 3.21 Å, parallel), −4.5 (1 at 3.82 Å, parallel), +0.1 (1 at 3.82 Å, opposed); Cu–Ru −29.8 (1 at 3.35 Å, opposed), −22.9 (1 at 3.45 Å, opposed), +1.1 (1 at 3.45 Å, parallel), −3.6 (1 at 3.57 Å, opposed); Ru–Ru +16.0 (2 at 4.71 Å, parallel), −11.1 (2 at 5.49 Å, parallel). They are chosen by strength, number and nearness, and the strongest left out is Cu–Cu −2.4 (1 at 4.90 Å, parallel).", "All of one atom's couplings add up to: Cu +52.7, Ru +120 meV. In such a sum each counts as positive where it favours this order. The model fades them out between 7 and 14 Å, and each sum is of the faded ones, though the chief couplings are given whole. In the model, parallel spins lie 73 meV per spin above this order, with the structure held.", "Cooled in UppASD, the model ends in another collinear order, 0.58 meV per spin below this order. That gain is 1.5% of the cooled state's energy. In that state the Cu–Ru pairs at 3.45 Å that are parallel in this order have a mean cosine of −1.00, and the Cu–Ru pairs at 5.05 Å that are parallel in this order have a mean cosine of −1.00.", "In a classical Monte Carlo (UppASD) the cooled state orders at 40 K, against 327 K in mean field. That state isn't the collinear order that was calculated. Many other orders have almost the same energy, and the order in which the simulated sample began may only be frozen in, so the Monte Carlo's figure is an upper bound. The Curie–Weiss temperature is −161 K.", "The remaining notes are on the crystal's structure and ground state.", "The crystal has moments on Ru, which has no U, and in our tests on such compounds the gap in r²SCAN+U was typically a third of HSE06's.", "The ground state leaves out spin–orbit coupling, which is strong on Ru, and can change or remove the moments, and with them the order and any gap."]}, "run_times": {"this_property": ["r²SCAN single point (40 atoms, 45 k-points, spin-polarised, light settings): 52 s on 16 vCPUs (AMD EPYC).", "r²SCAN single point with exchange couplings (40 atoms, 216 k-points, spin-polarised): 3.8 h on 32 vCPUs (AMD EPYC).", "UppASD, classical Heisenberg Monte Carlo temperature scan with the model's ground state (12 spins and 1,716 couplings per cell, supercells of some thousands of spins): 38 s on 16 vCPUs (AMD EPYC).", "Together these used 121 vCPU-hours."]}}